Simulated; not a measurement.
{"formula": "IrAuB", "space_group": "Fddd", "property": "plasma frequency and Fermi velocity", "method": {"name": "r²SCAN", "program": "The DFT code and BoltzTraP2 26.3.1", "known_error": "In our tests on 28 metals, its plasma frequencies missed the measured ones by 13% in the median and were mostly too high, most of all in the magnets Fe and FeSn, at 1.7 and 2.6 times the measured."}, "notes": ["BoltzTraP2 interpolated the bands from 4521 irreducible k-points. The sums over the Fermi surface are at 300 K, without spin–orbit coupling. The plasma frequency is Drude's, unscreened. All electrons are taken to have one mean free path λ, which isn't calculated. Correlations that make electrons heavier are left out."], "structure": {"origin_choice": 2, "cell": {"a": 6.706, "b": 9.273, "c": 10.244}, "sites": [["Ir", "16g", 0.125, 0.125, 0.4901], ["Au", "16c", 0, 0, 0], ["B", "16f", 0.125, 0.4473, 0.125]], "relaxed_in": "r²SCAN", "starting_structure": "a calculated one from the Alexandria database"}, "values": {"plasma_frequency_eV": 3.4, "rms_fermi_velocity_1e5_m_per_s": 5.78, "resistivity_times_mean_free_path_1e-16_ohm_m2": 26.3, "lowest_plasma_frequency_eV": 2.84, "highest_plasma_frequency_eV": 4.26, "resistivity_times_mean_free_path_along_best_axis_1e-16_ohm_m2": 18.2, "resistivity_times_mean_free_path_along_worst_axis_1e-16_ohm_m2": 36.4}, "ground_state": {"method": "r²SCAN", "program": "dft", "energy_above_hull_meV_per_atom": 79, "magnetic_order": "none"}, "notes_on_the_results": {"notes": ["The plasma frequency is 4.26 eV along a, 2.92 along c and 2.84 along b, with a root mean square of 3.40. On their own k-mesh, these sums have 0.18 states per eV and atom at the Fermi level.", "The resistivity times λ is 18.2 × 10⁻¹⁶ Ω m² along a, 31.4 along c and 36.4 along b, with a harmonic mean of 26.3.", "The remaining notes are on the crystal's structure and ground state.", "The crystal's relaxation began in space group Fdd2 with 12 atoms in the primitive cell, and ended within 0.03 Å of the higher symmetry of space group Fddd."]}, "run_times": {"this_property": ["r²SCAN single point with band energies, 13 runs (12 atoms, 288 k-points): from 12 s (bands at 95 k-points) to 3.1 min (bands at 1,130 k-points) on 16 vCPUs, summing to 11 min.", "BoltzTraP2, band interpolation and Boltzmann transport, 4 runs (12 atoms, 5 bands): from 7 s (95 irreducible k-points) to 16 s (1,632 irreducible k-points) on 4 vCPUs (Intel Xeon), summing to 38 s.", "BoltzTraP2, band interpolation and Boltzmann transport (12 atoms, 5 bands, 4,521 irreducible k-points): 57 s on 32 vCPUs (AMD EPYC).", "Together these used 3.5 vCPU-hours."]}}